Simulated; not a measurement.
{"formula": "BaMgIn2Ge", "space_group": "Imm2", "property": "relaxed structure and formation energy", "method": {"name": "r²SCAN", "program": "dft", "known_error": "On alloys and other crystals with few anions or none in our tests, it missed measured formation enthalpies by 0.05 eV per atom and volumes by 1.5% on average. Its competing phases and elements may have used any of our builds. Put on one zero, their energies agreed within 0.13 meV per atom in nine of ten, but about one magnetic run in fifty ended in another state."}, "notes": ["A learned potential took the relaxation's first steps, and DFT finished it. No distortion of lower symmetry was looked for, except any that an order of spins or orbitals brings, so the crystal may be unstable against one.", "The hull is built from a list of measured and predicted phases of these elements, in the same method. Most of those were relaxed by a learned potential and then loosely by DFT, which in a few left the potential's cell as it was.", "The states at the Fermi level are averaged over about 0.1 eV.", "A label such as In1 counts that element's sites, in the structure's order.", "Our list of phases has no other structure of this formula, so none was compared."], "values": {"formation_energy_eV_per_atom": -0.475, "energy_above_hull_meV_per_atom": 60, "cohesive_energy_eV_per_atom": 2.96, "band_gap_eV": 0.0, "states_at_fermi_level_per_eV_per_atom": 0.27, "unenhanced_sommerfeld_coefficient_mJ_per_K2_per_mol_of_atoms": 0.63, "density_g_per_cm3": 5.59, "volume_Å3_per_atom": 27.55, "magnetic_order": "none", "dimensions_of_bonding": 3, "is_polar": true, "nearest_neighbours_Å": {"In–Ge": 2.73, "Mg–Ge": 2.84, "Ba–Ge": 3.65}, "neighbours": {"Ba": "4 Ge at 3.65 Å, 8 In (4 at 3.69, 2 at 3.75 and 2 at 3.90 Å) and 4 Mg (2 at 3.73 and 2 at 3.92 Å)", "Mg": "2 Ge at 2.84 Å, 6 In (2 at 2.95 and 4 at 3.40 Å) and 4 Ba (2 at 3.73 and 2 at 3.92 Å)", "In1": "1 Ge at 2.73 Å, 2 In at 2.90 Å, 2 Mg at 2.95 Å and 4 Ba at 3.69 Å", "In2": "2 Ge at 2.89 Å, 2 In at 2.90 Å, 4 Mg at 3.40 Å and 4 Ba (2 at 3.75 and 2 at 3.90 Å)", "Ge": "3 In (1 at 2.73 and 2 at 2.89 Å), 2 Mg at 2.84 Å and 4 Ba at 3.65 Å"}, "lowest_mixture_of_other_formulas": [{"formula": "BaIn4", "space_group": "I4/mmm", "share_of_atoms": 0.5, "formation_energy_eV_per_atom": -0.513, "structure_is_from": "the Materials Project"}, {"formula": "BaMg2Ge2", "space_group": "I4/mmm", "share_of_atoms": 0.5, "formation_energy_eV_per_atom": -0.556, "structure_is_from": "the Materials Project"}], "energy_above_that_mixture_meV_per_atom": 60}, "structure": {"cell": {"a": 4.786, "b": 4.841, "c": 11.89}, "sites": [["Ba", "2a", 0, 0, 0], ["Mg", "2b", 0, 0.5, 0.239], ["In", "2a", 0, 0, 0.3808], ["In", "2b", 0, 0.5, 0.7431], ["Ge", "2a", 0, 0, 0.6101]], "relaxed_in": "r²SCAN", "before_relaxation": {"source": "a calculated one from the Alexandria database", "space_group": "Imm2", "cell": {"a": 4.803, "b": 4.816, "c": 12.224}, "sites": [["Ba", "2a", 0, 0, 0], ["Mg", "2b", 0, 0.5, 0.2389], ["In", "2a", 0, 0, 0.3822], ["In", "2b", 0, 0.5, 0.7428], ["Ge", "2a", 0, 0, 0.6096]]}}, "notes_on_the_results": {"notes": ["The formation energy is relative to bcc Ba, hcp Mg, tetragonal In and diamond Ge.", "No moments survive from a start with parallel spins.", "It has no gap, as the valence and conduction bands overlap, by at least 0.67 eV."]}, "run_times": {"relaxation_and_ground_state": ["The learned potential PET-MAD, first guess at the structure, which DFT may not use (5 atoms): 12 s on 4 vCPUs (AMD EPYC).", "r²SCAN single point, 4 runs (5 atoms): from 10 s (64 k-points, spin-polarised) to 20 s (768 k-points) on 4 vCPUs (AMD EPYC), summing to 59 s.", "r²SCAN relaxation (5 atoms, 256 k-points, 6 steps): 20 s on 4 vCPUs (AMD EPYC).", "r²SCAN single point with band energies, 3 runs (5 atoms, 320 k-points): from 13 s (bands at 28 k-points) to 40 s (bands at 258 k-points) on 4 vCPUs (AMD EPYC), summing to 72 s.", "r²SCAN single point with band energies (5 atoms, 320 k-points, bands at 812 k-points): 17 s on 16 vCPUs (AMD EPYC).", "Together these used 15 vCPU-minutes."]}}